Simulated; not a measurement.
{"formula": "Y2Ag", "space_group": "P4/mmm", "property": "Bader charges", "method": {"name": "r²SCAN, with Bader's analysis of the density", "program": "our DFT code", "known_error": "In our tests on over 100 crystals, our DFT code's and VASP's mean charges of an element differed by 0.01 e in the median, and by about 0.3 e at most, in perchlorates, where our DFT code's match a calculation with all the electrons."}, "notes": ["A Bader charge is not an oxidation state: in a salt it's usually smaller, and in an alloy it also counts how the atoms share the space.", "Our own script averages the atoms' charges, and gives any maximum of the density on a bond between two like atoms of a non-metal or metalloid to those atoms.", "The remaining notes are on the crystal's structure and ground state.", "r²SCAN can give a metal moments that are too large, or that the real one lacks, and can choose the wrong order."], "caution": "Some of these results are doubtful; see the notes after them.", "values": {"mean_charges_e": null}, "structure": {"cell": {"a": 3.637, "c": 12.376}, "sites": [["Y", "1a", 0, 0, 0], ["Y", "1d", 0.5, 0.5, 0.5], ["Y", "2g", 0, 0, 0.2912], ["Ag", "2h", 0.5, 0.5, 0.1484]], "relaxed_in": "r²SCAN", "starting_structure": "a calculated one from the Alexandria database"}, "ground_state": {"method": "r²SCAN", "program": "our DFT code", "energy_above_hull_meV_per_atom": 29, "magnetic_order": "antiferromagnetic"}, "notes_on_the_results": {"notes": ["A run for this analysis departs from the ground state's: a moment differs by 0.62 μB. So one of the two isn't converged, or they are in different states. For that reason its figures, which follow, don't count as the crystal's values.", "Bader charges, in e, as each element's mean: Ag −1.71.", "The density has maxima away from the nuclei, whose 0.22 electrons per formula unit belong to no atom.", "Some are so faint that a small change of the density could remove them. Y has +0.96 e with them and about +0.85 without, so its charge is not settled.", "The atoms' regions have mean volumes, in Å³, of: Y 23.8 and Ag 32.0. They leave out 3% of the cell, where the density is under 0.001 electrons per bohr³ or belongs to no atom.", "The remaining notes are on the crystal's structure and ground state.", "The crystal lies 29 meV per atom above another structure of this formula, one built by analogy with a form of Y₂Au, in space group Pnma."]}, "run_times": {"this_property": ["Our DFT code, r²SCAN single point with Bader charges, 2 runs (12 atoms, 256 k-points, spin-polarised): 36 s each on 16 vCPUs (AMD EPYC)."]}}